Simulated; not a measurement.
{"reaction": "Co(dmap)3 + H2O → Co(OH)(dmap)2 + Hdmap", "what": "Exchange of dmap in tris(1-dimethylamino-2-propoxo)cobalt with H2O, in the gas", "ligands": {"dmap": "1-dimethylamino-2-propoxo", "OH": "hydroxo"}, "about": "Each species is calculated as one uncharged molecule in vacuum, in its lowest form found, whatever its form in a real solid, liquid or vapour. Molecules are chosen to fill series, and some have never been made.", "series": ["Exchange of dmap in M(dmap)3 with H2O, in the gas", "Exchange of X in CoX3 with H2O, in the gas"], "method": {"program": "The DFT code, in Gaussian basis sets, with all electrons and scalar relativity (X2C).", "structures": "Shapes, conformers and spins were searched with the learned potential OrbMol-v2. The lowest few of each spin were then relaxed in PBE0-D3(BJ), which also gave the harmonic vibrations. That used x2c-TZVPPall on C and H, and the energies' basis on other atoms.", "energies": "Single points on those structures, each with a search for lower electronic states, in x2c-TZVPPall (quadruple zeta from K on) with added diffuse functions, and with no counterpoise correction. Open shells are unrestricted, and so is a singlet where that lowers it. Each species has the spin that is lowest in ωB97M-V, which is the main method. ωB97M(2) is a double hybrid. Its second-order term can fail badly for a partly filled d shell, above all in the first row.", "thermal_terms": "An ideal gas at 1 bar, of rigid rotors with PBE0-D3(BJ)'s unscaled harmonic vibrations. The entropy of modes under about 100 cm⁻¹ is damped by Grimme's formula. Only one conformer counts, so entropies and free energies of floppy molecules are rough. All the methods share these terms, and the spin–orbit shift.", "charges_and_bond_orders": "Intrinsic charges and spin populations come from the DFT code's own form of intrinsic atomic orbitals, and bond orders are Wiberg–Mayer indices in similar orbitals.", "spin_orbit_coupling": "Only degenerate radicals' first-order lowering is counted, from their PBE0 orbitals, or for a free atom from the DFT code's built-in PBE atom."}, "check_against_measurements": "This reaction counts as unchecked, as the check had too few cases like it. On 30 measured exchange enthalpies (nearly all the mean, per ligand, of replacing all of a centre's halides, methyls or hydrides with HF or water), ωB97M-V is off by a mean of 5 kJ/mol (11%), and passes the marks that were set beforehand.", "check_of_the_search": "Of 139 random reactions that were searched again, with 2.5 times the effort and other random starts, 0 of 263 species and 2 of 32 saddles came out over 4 kJ/mol lower. The largest fall in a barrier was 41 kJ/mol (13%). The reaction enthalpies moved by a mean of 0.1 kJ/mol (0.04%). That leaves out 1 whose repeat hadn't ended.", "doubts": ["Some of these results are doubtful; see the notes after them."], "products_less_reactants": {"enthalpy_at_298_K_kJ_per_mol": {"ωB97M-V": 3.5, "PBE0-D3(BJ)": 3.4, "r²SCAN-D4": 5.4, "ωB97M(2)": 4.6}, "agreement": "The 4 values leave its sign open, as at least one is within 4 kJ/mol of zero. They span 2 kJ/mol.", "its_parts_kJ_per_mol": {"ωB97M-V electronic energy": 0.5, "spin–orbit shift": 0.0, "PBE0-D3(BJ) zero-point energy": 7.8, "heating to 298 K": -4.7}, "PBE0-D3(BJ)_entropy_at_298_K_J_per_mol_K": 52, "ωB97M-V_Gibbs_energy_at_1_bar_kJ_per_mol": {"298 K": -12, "500 K": -24, "700 K": -36}, "D3(BJ)_dispersion's_part_of_PBE0's_value_kJ_per_mol": 23.0}, "barrier": {"path": "One step, in the reactant's spin, in which one molecule of the co-reactant binds to the centre, and passes a hydrogen to the leaving ligand's donor atom. No other mechanism was searched, and one may be faster. Any complex of the two reactants isn't calculated here. Where a Lewis acid meets a base such as NH3 or H2O, the barrier from their complex can be higher by 100 kJ/mol or more.", "search": "It's the lowest found in 32 tries with the learned potential OrbMol-v2, refined in PBE0-D3(BJ). Only the potential's own saddle, which lies close by, was followed downhill to both sides.", "check_against_measurements": "This kind of step is unchecked, as the check had no such case. A check on 9 measured activation energies (of β-hydride elimination from alkyls of B, Al and Ga, and of the decay of SiH4, Si2H6 and GeH4) missed its marks, as only 5 gave a saddle in PBE0. With ωB97M-V added for such saddles, 9 of the same cases give one, and ωB97M-V is off by a mean of 10 kJ/mol (6.3%), and most on Si2H6, whose saddle lies under its products. Its changes between like molecules are 83% off, and too few are clear for a verdict.", "from_the_separate_reactants_to_the_saddle_without_tunnelling": {"enthalpy_at_298_K_kJ_per_mol": {"ωB97M-V": 19.7, "PBE0-D3(BJ)": 11.7, "r²SCAN-D4": 3.2, "ωB97M(2)": 31.9}, "agreement": "The 4 values leave its sign open, as at least one is within 4 kJ/mol of zero. They span 29 kJ/mol, or 145% of ωB97M-V's.", "its_parts_kJ_per_mol": {"ωB97M-V electronic energy": 26.3, "spin–orbit shift": 0.0, "PBE0-D3(BJ) zero-point energy": -1.7, "heating to 298 K": -4.9}, "PBE0-D3(BJ)_entropy_at_298_K_J_per_mol_K": -154, "ωB97M-V_Gibbs_energy_at_1_bar_kJ_per_mol": {"298 K": 66, "500 K": 98, "700 K": 130}, "D3(BJ)_dispersion's_part_of_PBE0's_value_kJ_per_mol": -8.1}, "saddle_in_PBE0-D3(BJ)": {"imaginary_wavenumber_cm⁻¹": 952, "breaking": [{"bond": "O–H", "length_Å": 1.174, "order": 0.46}, {"bond": "Co–O", "length_Å": 2.032, "order": 0.27}], "forming": [{"bond": "O–H", "length_Å": 1.236, "order": 0.39}, {"bond": "Co–O", "length_Å": 1.929, "order": 0.34}], "moving_hydrogen's_intrinsic_charge_e": 0.36, "centre's_intrinsic_charge_e": 1.41, "atoms_Å": "Co 0.000 0.000 0.000; O -1.696 0.039 -0.605; C -2.468 1.093 -0.134; C -3.922 0.843 -0.486; C -2.282 1.219 1.369; N -0.871 1.428 1.692; C -0.588 1.043 3.065; C -0.485 2.814 1.490; H -2.150 2.032 -0.617; H -4.275 -0.073 -0.006; H -4.029 0.725 -1.565; H -4.555 1.674 -0.165; H -2.589 0.272 1.819; H -2.905 2.022 1.792; H -0.842 -0.004 3.211; H 0.477 1.173 3.266; H -1.149 1.663 3.781; H -1.039 3.479 2.169; H -0.661 3.109 0.459; H 0.581 2.920 1.685; O 0.547 1.471 -0.888; C 1.807 1.565 -1.467; C 1.663 2.094 -2.887; C 2.691 2.514 -0.653; N 3.210 1.959 0.593; C 4.353 1.100 0.338; C 3.581 3.010 1.517; H 2.298 0.582 -1.513; H 1.239 3.101 -2.871; H 0.980 1.458 -3.450; H 2.624 2.128 -3.405; H 2.069 3.379 -0.412; H 3.527 2.875 -1.276; H 4.069 0.287 -0.328; H 5.188 1.657 -0.117; H 4.700 0.658 1.273; H 4.378 3.658 1.116; H 2.717 3.636 1.740; H 3.940 2.573 2.451; O -0.236 -1.430 1.425; C -0.266 -2.748 0.931; C -1.305 -3.552 1.685; C -0.575 -2.751 -0.560; N 0.290 -1.829 -1.299; C 1.650 -2.339 -1.400; C -0.246 -1.590 -2.633; H 0.717 -3.216 1.093; H -1.073 -3.562 2.750; H -2.291 -3.101 1.552; H -1.343 -4.585 1.330; H -1.600 -2.403 -0.697; H -0.491 -3.771 -0.964; H 2.096 -2.444 -0.414; H 1.667 -3.309 -1.917; H 2.258 -1.633 -1.965; H -0.296 -2.521 -3.214; H 0.399 -0.886 -3.158; H -1.237 -1.151 -2.544; O 1.703 -0.365 0.830; H 0.916 -0.982 1.443; H 2.087 0.485 1.119"}}, "repeat_with_ωB97M-V's_structures": {"reaction": {"enthalpy_at_298_K_kJ_per_mol": {"ωB97M-V": 3.9, "PBE0-D3(BJ)": 3.6, "r²SCAN-D4": 5.2, "ωB97M(2)": 4.9}, "change_from_the_first_kJ_per_mol": {"ωB97M-V electronic energy": 0.1, "zero-point energy": 0.2}}, "barrier": {"enthalpy_at_298_K_kJ_per_mol": {"ωB97M-V": 19.0, "PBE0-D3(BJ)": 12.5, "r²SCAN-D4": 4.0, "ωB97M(2)": 30.9}, "change_from_the_first_kJ_per_mol": {"ωB97M-V electronic energy": -0.8, "zero-point energy": 0.4}}}, "rates": {"method": "Transition-state theory for this one path, with no tunnelling or recrossing, for a free precursor molecule in 100 Pa of the co-reactant. It's capped where the step or its reverse would outrun the collisions of hard spheres 5 Å across. Where the two bind by over about 90 kJ/mol, most of the precursor can be held as their complex, and reacts more slowly than this. It's the forward rate alone, in the high-pressure limit, so a small molecule at a reactor's pressure can be far slower, and a surface far faster. The rates aren't checked against measurements, and an error of 10 kJ/mol changes one 8-fold at 300 °C. The methods share their entropies, whose error can be tenfold too, and isn't in the spread.", "200 °C": {"log10_of_the_rate_per_s": {"ωB97M-V": -0.3, "PBE0-D3(BJ)": 0.6, "r²SCAN-D4": 1.5, "ωB97M(2)": -1.7}, "spread_across_methods_in_powers_of_ten": 3.2, "in_ωB97M-V": {"set_by": "the saddle", "ΔH_kJ_per_mol": 19, "log10_of_the_prefactor_of_exp(−ΔH/RT)_per_s": 1.8}}, "300 °C": {"log10_of_the_rate_per_s": {"ωB97M-V": 0.1, "PBE0-D3(BJ)": 0.8, "r²SCAN-D4": 1.6, "ωB97M(2)": -1.0}, "spread_across_methods_in_powers_of_ten": 2.6, "in_ωB97M-V": {"set_by": "the saddle", "ΔH_kJ_per_mol": 19, "log10_of_the_prefactor_of_exp(−ΔH/RT)_per_s": 1.9}}, "400 °C": {"log10_of_the_rate_per_s": {"ωB97M-V": 0.4, "PBE0-D3(BJ)": 1.0, "r²SCAN-D4": 1.7, "ωB97M(2)": -0.5}, "spread_across_methods_in_powers_of_ten": 2.2, "in_ωB97M-V": {"set_by": "the saddle", "ΔH_kJ_per_mol": 20, "log10_of_the_prefactor_of_exp(−ΔH/RT)_per_s": 2.0}}}, "species": [{"species": "Co(dmap)3", "name": "tris(1-dimethylamino-2-propoxo)cobalt", "formula": "C15H36CoN3O3", "spin": "triplet", "⟨S²⟩_in_ωB97M-V": 2.024, "spins_tried": ["singlet", "triplet", "quintet"], "electronic_energies_of_other_low_spins_over_this_one_kJ_per_mol": {"quintet": {"ωB97M-V": 4.3, "PBE0-D3(BJ)": -10.3, "r²SCAN-D4": 4.6, "ωB97M(2)": 41.9}, "broken-symmetry singlet (a mixture of spins, with ⟨S²⟩ = 0.75 in ωB97M-V)": {"ωB97M-V": 26.5, "PBE0-D3(BJ)": 28.4, "r²SCAN-D4": 10.2, "ωB97M(2)": 14.6}}, "starts_relaxed": {"by the learned potential": 118, "by DFT, until clearly higher": 8}, "in_PBE0-D3(BJ)": {"bonds_to_the_centre": [{"ligand": "dmap", "count": 2, "binds": "by 2 of its 2 possible donor atoms", "distances_Å": {"Co–O": 1.828, "Co–N": 1.984}, "sum_of_those_bonds'_orders": 0.92, "ligand's_intrinsic_charge_e": -0.35}, {"ligand": "dmap", "count": 1, "binds": "by 1 of its 2 possible donor atoms", "distances_Å": {"Co–O": 1.917, "Co–N": 4.474}, "sum_of_those_bonds'_orders": 0.46, "relaxed_force_constant_N_per_m": 169, "ligand's_intrinsic_charge_e": -0.67}], "angles_degrees": {"N–Co–N": [167], "N–Co–O": [86, 90, 91, 103], "O–Co–O": [104, 109, 146]}, "centre's_charge_e": {"intrinsic": 1.37, "Bader": 1.47}, "centre's_intrinsic_spin_population": 1.69, "dipole_moment_D": 2.6, "highest_filled_level_eV": -5.52, "orbital_gap_eV": 3.8, "zero_point_energy_kJ_per_mol": 1365.9, "entropy_at_298_K_J_per_mol_K": 720, "strongest_harmonic_infrared_bands_[cm⁻¹,km/mol]": [[1126, 170], [1169, 171], [1185, 128], [2933, 406], [3031, 297]], "atoms_Å": "Co 0.000 0.000 0.000; O -1.273 0.293 -1.279; C -2.581 0.452 -0.817; C -3.557 -0.350 -1.656; C -2.626 0.023 0.640; N -1.404 0.512 1.304; C -1.240 -0.097 2.622; C -1.399 1.971 1.435; H -2.874 1.514 -0.890; H -3.316 -1.413 -1.599; H -3.492 -0.039 -2.699; H -4.586 -0.204 -1.317; H -2.584 -1.066 0.693; H -3.519 0.381 1.168; H -1.221 -1.176 2.501; H -0.291 0.232 3.041; H -2.063 0.205 3.280; H -2.233 2.297 2.066; H -1.489 2.435 0.455; H -0.454 2.272 1.882; O 1.283 0.745 1.059; C 2.574 0.786 0.532; C 3.601 0.435 1.592; C 2.648 -0.176 -0.643; N 1.389 -0.082 -1.405; C 1.330 1.182 -2.151; C 1.229 -1.194 -2.343; H 2.797 1.806 0.174; H 3.421 -0.573 1.969; H 3.522 1.132 2.427; H 4.618 0.487 1.195; H 2.722 -1.197 -0.267; H 3.505 0.014 -1.301; H 1.430 2.024 -1.467; H 2.141 1.218 -2.886; H 0.366 1.245 -2.648; H 2.039 -1.178 -3.082; H 1.232 -2.146 -1.816; H 0.271 -1.080 -2.846; O -0.231 -1.840 0.486; C 0.665 -2.867 0.688; C 1.053 -2.968 2.160; C 0.106 -4.205 0.208; N -0.062 -4.301 -1.232; C -0.038 -5.674 -1.677; C -1.266 -3.644 -1.694; H 1.601 -2.728 0.115; H 1.421 -2.001 2.506; H 0.180 -3.233 2.763; H 1.829 -3.720 2.329; H -0.844 -4.401 0.739; H 0.810 -4.986 0.510; H 0.901 -6.149 -1.389; H -0.868 -6.273 -1.259; H -0.119 -5.710 -2.765; H -2.178 -4.144 -1.319; H -1.298 -3.662 -2.786; H -1.274 -2.613 -1.349"}}, {"species": "H2O", "name": "water", "formula": "H2O", "smiles": "O", "spin": "singlet"}, {"species": "Co(OH)(dmap)2", "name": "bis(1-dimethylamino-2-propoxo)(hydroxo)cobalt", "formula": "C10H25CoN2O3", "spin": "triplet", "⟨S²⟩_in_ωB97M-V": 2.023, "spins_tried": ["singlet", "triplet", "quintet"], "electronic_energies_of_other_low_spins_over_this_one_kJ_per_mol": {"quintet": {"ωB97M-V": 12.0, "PBE0-D3(BJ)": -4.6, "r²SCAN-D4": 10.4, "ωB97M(2)": 50.4}, "broken-symmetry singlet (a mixture of spins, with ⟨S²⟩ = 0.51 in ωB97M-V)": {"ωB97M-V": 21.4, "PBE0-D3(BJ)": 26.1, "r²SCAN-D4": 6.1, "ωB97M(2)": 5.3}}, "starts_relaxed": {"by the learned potential": 102, "by DFT, until clearly higher": 5}, "in_PBE0-D3(BJ)": {"bonds_to_the_centre": [{"ligand": "OH", "count": 1, "distances_Å": {"Co–O": 1.83}, "bond_order": 0.59, "relaxed_force_constant_N_per_m": 243, "ligand's_intrinsic_charge_e": -0.61}, {"ligand": "dmap", "count": 1, "binds": "by 2 of its 2 possible donor atoms", "distances_Å": {"Co–O": 1.888, "Co–N": 1.989}, "sum_of_those_bonds'_orders": 0.86, "ligand's_intrinsic_charge_e": -0.41}, {"ligand": "dmap", "count": 1, "binds": "by 2 of its 2 possible donor atoms", "distances_Å": {"Co–O": 1.859, "Co–N": 1.963}, "sum_of_those_bonds'_orders": 0.91, "ligand's_intrinsic_charge_e": -0.36}], "angles_degrees": {"N–Co–N": [174], "N–Co–O": [85, 88, 91, 92, 97], "O–Co–O": [108, 121, 131]}, "centre's_charge_e": {"intrinsic": 1.38, "Bader": 1.47}, "centre's_intrinsic_spin_population": 1.68, "dipole_moment_D": 1.27, "highest_filled_level_eV": -5.8, "orbital_gap_eV": 4.1, "zero_point_energy_kJ_per_mol": 950.9, "entropy_at_298_K_J_per_mol_K": 582, "strongest_harmonic_infrared_bands_[cm⁻¹,km/mol]": [[1127, 106], [1171, 165], [2909, 107], [3033, 231], [3038, 110]], "atoms_Å": "Co 0.000 0.000 0.000; O -1.603 -0.776 -0.421; H -2.379 -0.258 -0.216; O 0.728 -0.181 1.732; C 0.734 0.986 2.480; C 2.087 1.225 3.128; C 0.372 2.150 1.566; N -0.724 1.728 0.667; C -1.964 1.571 1.433; C -0.919 2.710 -0.401; H -0.014 0.925 3.292; H 2.859 1.306 2.359; H 2.337 0.384 3.775; H 2.093 2.138 3.730; H 0.074 3.052 2.116; H 1.223 2.381 0.925; H -2.799 1.403 0.755; H -2.168 2.483 2.003; H -1.878 0.726 2.112; H -1.200 3.681 0.022; H 0.004 2.793 -0.969; H -1.713 2.364 -1.063; O 1.232 0.906 -1.057; C 2.324 0.146 -1.467; C 3.628 0.879 -1.209; C 2.296 -1.182 -0.723; N 0.894 -1.631 -0.628; C 0.748 -2.729 0.329; C 0.379 -2.042 -1.938; H 2.260 -0.048 -2.552; H 3.630 1.830 -1.743; H 3.736 1.084 -0.141; H 4.490 0.295 -1.542; H 2.641 -1.028 0.301; H 2.909 -1.956 -1.200; H -0.307 -2.990 0.392; H 1.094 -2.393 1.303; H 1.325 -3.598 -0.006; H 0.451 -1.214 -2.638; H -0.667 -2.314 -1.830; H 0.963 -2.891 -2.311"}}, {"species": "Hdmap", "name": "1-dimethylamino-2-propanol", "formula": "C5H13NO", "smiles": "C[C@H](O)CN(C)C", "spin": "singlet"}], "notes_on_the_results": {"doubts": ["The methods disagree on the spin of Co(dmap)3: the quintet is lower in PBE0-D3(BJ). Every value is for the triplet.", "The methods disagree on the spin of Co(OH)(dmap)2: the quintet is lower in PBE0-D3(BJ). Every value is for the triplet."]}, "run_times": ["search over shapes, conformers and spins, with the learned potential OrbMol-v2, 4 runs (3 to 58 atoms): 13 to 1,704 s each on 4 vCPUs (AMD EPYC).", "PBE0-D3(BJ) relaxations and vibrations, in the DFT code (58 atoms): 5,389 s on 32 vCPUs (AMD EPYC).", "single points in four functionals, with PBE0's charges and bond orders, in the DFT code, 7 runs (58 to 61 atoms): 508 to 1,013 s each on 32 vCPUs (AMD EPYC).", "PBE0-D3(BJ) relaxations and vibrations, in the DFT code (3 atoms): 7 s on 4 vCPUs (AMD EPYC).", "single points in four functionals, with PBE0's charges and bond orders, in the DFT code, 2 runs (3 atoms): 9 to 13 s each on 4 vCPUs (AMD EPYC).", "PBE0-D3(BJ) relaxations and vibrations, in the DFT code (41 atoms): 6,178 s on 16 vCPUs (AMD EPYC).", "single points in four functionals, with PBE0's charges and bond orders, in the DFT code, 4 runs (41 atoms): 567 to 870 s each on 16 vCPUs (AMD EPYC).", "PBE0-D3(BJ) relaxations and vibrations, in the DFT code (20 atoms): 37 s on 8 vCPUs (AMD EPYC).", "single points in four functionals, with PBE0's charges and bond orders, in the DFT code, 2 runs (20 atoms): 79 to 108 s each on 8 vCPUs (AMD EPYC).", "search for the saddle point, with the learned potential OrbMol-v2 (61 atoms): 4,089 s on 4 vCPUs (AMD EPYC).", "PBE0-D3(BJ) saddle search and vibrations, in the DFT code (61 atoms): 1,754 s on 32 vCPUs (AMD EPYC).", "ωB97M-V relaxation and vibrations, in the DFT code, 2 runs (41 to 58 atoms): 1,944 to 6,649 s each on 32 vCPUs (Intel Xeon).", "ωB97M-V relaxation and vibrations, in the DFT code (3 atoms): 12 s on 4 vCPUs (AMD EPYC).", "ωB97M-V relaxation and vibrations, in the DFT code (20 atoms): 107 s on 16 vCPUs (Intel Xeon).", "ωB97M-V saddle search, relaxations and vibrations, in the DFT code (61 atoms): 392 s on one H100."]}